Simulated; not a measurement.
{"formula": "AgB4O6F", "space_group": "C2", "property": "second-order optical susceptibility", "method": {"name": "r²SCAN perturbation theory to third order, for the electrons at low frequency with the ions held", "program": "The DFT code, with our own scripts for the figures over directions", "known_error": "In our tests on 17 crystals with gaps over 1.5 eV in r²SCAN, a main entry was typically 15% from the one measured with infrared light and at worst 3 times it, in NaNO₂, and small entries were far rougher."}, "notes": ["The response has local fields but no excitons, and keeps r²SCAN's own gap, which is about 4.0 eV on its k-mesh, though a mesh can miss the band edges.", "d is half of χ⁽²⁾, in Voigt's notation with x along a, y along b and z normal to both. Symmetry, and Kleinman's at low frequency, gives the entries that aren't listed, and all change sign in the inverted crystal.", "A powder's d is Kurtz and Perry's root mean square over orientations, which ignores phase matching. The largest d is a size, without its sign.", "Miller's ratio is the powder's d over the cube of the mean linear susceptibility.", "The remaining notes are on the crystal's structure and ground state.", "r²SCAN puts Cu's and Ag's filled d levels too high, so such a compound's gap is typically 0.8 to 1.5 eV too narrow, and can close."], "structure": {"cell": {"a": 11.402, "b": 6.558, "c": 7.847, "beta": 109.31}, "sites": [["Ag", "4c", 0.1473, 0, 0.2229], ["B", "4c", 0.0604, 0.3124, 0.8246], ["B", "4c", 0.0968, 0.6654, 0.7868], ["B", "4c", 0.12, 0.5416, 0.2919], ["B", "4c", 0.1935, 0.0142, 0.8103], ["O", "4c", 0.0259, 0.7049, 0.2621], ["O", "4c", 0.0622, 0.3484, 0.2103], ["O", "4c", 0.0995, 0.1132, 0.8526], ["O", "4c", 0.1419, 0.468, 0.8283], ["O", "4c", 0.1873, 0.8058, 0.7982], ["O", "4c", 0.2127, 0.617, 0.2182], ["F", "4c", 0.1742, 0.5094, 0.4796]], "relaxed_in": "r²SCAN", "starting_structure": "a guess, made by putting other elements into another crystal's structure, and relaxing or resizing it with learned potentials"}, "values": {"powder_d_pm_per_V": 0.9, "largest_d_with_pump_and_harmonic_polarised_alike_pm_per_V": 1.34, "light_polarised_for_that_d": "at θ = 84° from z and φ = 150° from x", "d_pm_per_V": {"d16": 1.31, "d22": -1.24, "d14": -0.17, "d23": -0.08}, "refractive_indices_for_light_polarised": {"at θ = 4° from z and φ = 180° from x": 1.475, "at θ = 86° from z and φ = 0° from x": 1.635, "along b": 1.636}, "miller_ratio_pm_per_V": 0.263}, "ground_state": {"method": "r²SCAN", "program": "dft", "energy_above_hull_meV_per_atom": 1, "magnetic_order": "none"}, "run_times": {"this_property": ["r²SCAN DFPT Raman tensors and χ⁽²⁾ with their ground state (24 atoms, 18 k-points, 48-point k-mesh for the density and further k-points of its own for the field's response): 1.9 min on 16 vCPUs (Intel Xeon)."]}}